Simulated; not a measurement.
{"formula": "Zn3TeO6", "space_group": "R3", "property": "Raman spectrum", "method": {"name": "harmonic modes at Γ, from force constants, Born charges and Raman tensors by perturbation theory in r²SCAN, with Placzek's formula for a powder's areas at 532 nm and 300 K, off resonance", "program": "The DFT code, with our own scripts for the modes, their symmetries and their areas", "known_error": "In our tests on 40 insulators, half of 110 measured Raman lines were met within 1.4%, and nine in ten within 7%; the line of largest area was the one that is measured strongest in 8 of 10 crystals (whose spectra we took from memory), and no efficiency was set against a measured one."}, "notes": ["Strongest means of largest area. Widths aren't calculated, and a narrow line may stand taller.", "Only a few kinds of bond are examined in naming a mode's motion, so it may also stretch others.", "Stability away from Γ wasn't calculated.", "The values leave out spin–orbit coupling.", "The remaining notes are on the crystal's structure and ground state.", "The gap of an oxide of Zn, Cd, In or tetravalent Sn in r²SCAN is often half the real one."], "caution": "Some of these results are doubtful; see the notes after them.", "structure": {"cell": {"a": 5.19, "c": 13.794}, "sites": [["Zn", "3a", 0, 0, 0], ["Zn", "3a", 0, 0, 0.2201], ["Zn", "3a", 0, 0, 0.4919], ["Te", "3a", 0, 0, 0.7068], ["O", "9b", 0.0321, 0.6994, 0.7786], ["O", "9b", 0.0452, 0.3708, 0.2844]], "relaxed_in": "r²SCAN", "starting_structure": "a calculated one from the Open Quantum Materials Database"}, "values": {"lines_allowed_by_symmetry": 18, "strongest_line_cm-1": 697, "strongest_line_percent_of_area": 81, "strongest_line_efficiency_1e-9_per_cm_per_sr": 830, "total_efficiency_1e-9_per_cm_per_sr": 1000, "lines": [{"frequency_cm-1": 101, "symmetry": "A", "area_percent_of_strongest": 3, "kinetic_energy_and_motion": "Zn 80%"}, {"frequency_cm-1": 146, "symmetry": "A", "area_percent_of_strongest": "<1", "kinetic_energy_and_motion": "Zn 89%"}, {"frequency_cm-1": 157, "symmetry": "E", "area_percent_of_strongest": 1, "kinetic_energy_and_motion": "Zn 69%, O 28%"}, {"frequency_cm-1": 165, "symmetry": "A", "area_percent_of_strongest": "<1", "kinetic_energy_and_motion": "Zn 73%, O 26%"}, {"frequency_cm-1": 178, "symmetry": "E", "area_percent_of_strongest": "<1", "kinetic_energy_and_motion": "Zn 89%"}, {"frequency_cm-1": 221, "symmetry": "E", "area_percent_of_strongest": "<1", "kinetic_energy_and_motion": "Zn 53%, O 33%"}, {"frequency_cm-1": 258, "symmetry": "E", "area_percent_of_strongest": 2, "kinetic_energy_and_motion": "O 91%"}, {"frequency_cm-1": 304, "symmetry": "E", "area_percent_of_strongest": "<1", "kinetic_energy_and_motion": "O 54%, Zn 27%, Te 20%"}, {"frequency_cm-1": 353, "symmetry": "A", "area_percent_of_strongest": 2, "kinetic_energy_and_motion": "O 51%, Te 38%"}, {"frequency_cm-1": 405, "symmetry": "A", "area_percent_of_strongest": 1, "kinetic_energy_and_motion": "O 99%"}, {"frequency_cm-1": 417, "symmetry": "A", "area_percent_of_strongest": 1, "kinetic_energy_and_motion": "O 100%; stretches Zn–O"}, {"frequency_cm-1": 419, "symmetry": "E", "area_percent_of_strongest": 2, "kinetic_energy_and_motion": "O 81%; stretches Zn–O"}, {"frequency_cm-1": 495, "symmetry": "E", "area_percent_of_strongest": 2, "kinetic_energy_and_motion": "O 91%; stretches Zn–O"}, {"frequency_cm-1": 521, "symmetry": "A", "area_percent_of_strongest": 2, "kinetic_energy_and_motion": "O 96%; stretches Zn–O"}, {"frequency_cm-1": 573, "symmetry": "E", "area_percent_of_strongest": 2, "kinetic_energy_and_motion": "O 100%; stretches Te–O and Zn–O"}, {"frequency_cm-1": 632, "symmetry": "A", "area_percent_of_strongest": 1, "kinetic_energy_and_motion": "O 93%; stretches Te–O and Zn–O"}, {"frequency_cm-1": 653, "symmetry": "E", "area_percent_of_strongest": 1, "kinetic_energy_and_motion": "O 95%; stretches Zn–O and Te–O"}, {"frequency_cm-1": 697, "symmetry": "A", "area_percent_of_strongest": 100, "kinetic_energy_and_motion": "O 100%; stretches Te–O and Zn–O"}], "optical_modes_by_where_symmetry_allows_them": {"Raman and infrared": "9A + 9E"}, "mean_electronic_permittivity": 4.24}, "ground_state": {"method": "r²SCAN", "program": "dft", "energy_above_hull_meV_per_atom": 30, "magnetic_order": "none"}, "notes_on_the_results": {"notes": ["In the vibration at 697 cm⁻¹, with the largest move of an atom taken as 0.1 Å, the first-order changes of length include +0.08 to +0.10 Å for Te–O (1.92 to 1.95 Å long, and changing most at 1.95) and −0.08 to +0.01 Å for Zn–O (1.99 to 2.30 Å long, and changing most at 2.02).", "For the three strongest lines, the sites with at least 15% of the kinetic energy are: O2 (58%) and O1 (42%) in the A line at 697 cm⁻¹; Zn1 (52%) and Zn2 (17%) in the A line at 101 cm⁻¹; O1 (53%) and O2 (38%) in the E line at 258 cm⁻¹. An element's sites are numbered in the structure's order.", "With a least direct gap of only 2.04 eV in r²SCAN, the Raman strengths are rough, and in our test a gap of 1.2 eV gave ZnO the wrong strongest line. They grow fast as a gap narrows, so any error in the gap shows in them, and a laser of 2.33 eV that is near the real gap, or above it, gives other strengths, by resonance.", "Polar modes are given at their transverse frequencies, with only the Raman area that is scattered within about 15 cm⁻¹ of those. Their longitudinal and oblique waves scatter at other frequencies, up to 714 cm⁻¹, and are left out of the lines, the total and the shares.", "The remaining notes are on the crystal's structure and ground state.", "The crystal lies 30 meV per atom above another structure of this formula, one built by analogy with a form of Zn₂CoTeO₆, in space group C2/c.", "Another structure of this formula, a measured one (COD 2211529) in space group C2/c, lies 23 meV per atom below the crystal."]}, "run_times": {"this_property": ["r²SCAN DFPT Γ-point phonons, permittivity and Born charges with their ground state (10 atoms, 162 k-points, further k-points of its own for the field's response): 48 s on 16 vCPUs (Intel Xeon).", "r²SCAN DFPT Raman tensors and χ⁽²⁾ with their ground state (10 atoms, 5×5×5 k-mesh, further k-points of its own for the field's response): 5.6 min on 16 vCPUs (Intel Xeon).", "Together these used 1.7 vCPU-hours."]}}